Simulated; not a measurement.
{"formula": "PbGa2NpBr8", "space_group": "P2/m", "property": "effective masses", "method": {"name": "r²SCAN+rVV10 without spin–orbit coupling or phonons, as the bare bands' conductivity masses, averaged over each edge's carriers at 300 K", "program": "The DFT code and BoltzTraP2 26.3.1", "known_error": "We have no test on magnets or on bands as narrow as its electrons', whose masses depend strongly on the functional, and whose real carriers often hop as small polarons."}, "notes": ["A carrier's mass is the harmonic mean over directions.", "The distance to the next band is the least at one k-point, among the states within 0.1 eV of the edge.", "The moments are held in their order, which a real crystal may have lost at 300 K. Another order, even of nearly the same energy, can halve or double a heavy mass.", "Values are capped at 50 mₑ. A heavier mass is only rough, and the interpolation's noise can make it far too light.", "In reality an actinide's 5f bands are much changed by spin–orbit coupling and by correlation, which are left out, so the figures for any edge that is made of them are only a rough guide.", "The remaining notes are on the crystal's structure and ground state.", "A partly filled 5f shell has several states in r²SCAN, and a calculation can end in one that is up to 0.1 eV per atom above the lowest, with another gap and another ranking of the magnetic orders.", "The ground state's moments on neptunium are the spins alone, without the orbital moments that spin–orbit coupling brings. The real moments on neptunium, and their order, may be quite different, or they may vanish.", "r²SCAN puts the filled 5f levels of neptunium too high and the empty ones too low, so the real gap may be much wider than r²SCAN's, as it was by 1.5 to 2 eV in our tests of three dioxides.", "r²SCAN+rVV10 can choose the wrong magnetic order, or give one to a crystal that really has none."], "caution": "Some of these results are doubtful; see the notes after them.", "values": {"electron_mass_mₑ": 21, "electron_masses_by_direction_mₑ": {"at 13° from [10−1]": 14, "at 16° from [101]": 17, "along b": "over 50"}, "electron_density_of_states_mass_mₑ": 16, "effective_density_of_conduction_states_at_300_K_per_cm3": 1.7e+21, "distance_to_the_next_conduction_band_of_its_spin_eV": 0.0, "hole_mass_mₑ": 1.6, "hole_masses_by_direction_mₑ": {"at 3° from the normal to the ab plane": 0.9, "along b": 2.6, "at 3° from a": 2.8}, "hole_density_of_states_mass_mₑ": 2.1, "effective_density_of_valence_states_at_300_K_per_cm3": 7.6e+19, "distance_to_the_next_valence_band_of_its_spin_eV": 0.07}, "structure": {"cell": {"a": 6.755, "b": 8.686, "c": 7.111, "beta": 91.53}, "sites": [["Pb", "1a", 0, 0, 0], ["Ga", "2l", 0.5, 0.2395, 0.5], ["Np", "1b", 0, 0.5, 0], ["Br", "2m", 0.2543, 0, 0.351], ["Br", "2n", 0.2158, 0.5, 0.3272], ["Br", "4o", 0.2458, 0.2683, 0.8604]], "relaxed_in": "r²SCAN+rVV10", "starting_structure": "a calculated one from the Alexandria database"}, "ground_state": {"method": "r²SCAN+rVV10", "program": "dft", "energy_above_hull_meV_per_atom": 154, "magnetic_order": "antiferromagnetic"}, "notes_on_the_results": {"notes": ["Electrons: 14.1 mₑ at 13° from [10−1], 17.4 at 16° from [101] and 59 along b, with a harmonic mean of 20.6. Their density-of-states mass, with all bands and valleys, is 16.4 mₑ. At the edge's own wavevector, the next band of its spin lies 0.03 eV higher. Among the states within 0.1 eV of the edge, that vertical distance falls to zero.", "The gap of these bands, 0.73 eV, is well under HSE06's, 1.38, so their edges may be other states than the real ones, or have other shapes.", "The magnetic cell is twice as large as the crystal's primitive cell. That folds the bands, so the next band can be the same one, brought from another wavevector."]}, "run_times": {"this_property": ["r²SCAN+rVV10 single point with band energies, 5 runs (24 atoms, 48 k-points, spin-polarised): from 54 s (bands at 24 k-points) to 18 min (bands at 202 k-points) on 16 vCPUs, summing to 46 min.", "BoltzTraP2, band interpolation and Boltzmann transport (24 atoms, 16 bands, 453 irreducible k-points): 6 s on 4 vCPUs (Intel Xeon).", "Together these used 12 vCPU-hours."]}}